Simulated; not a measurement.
{"formula": "CsGdS2", "space_group": "R-3m", "property": "phonon spectrum", "method": {"name": "harmonic phonons by finite displacements in r²SCAN+rVV10", "program": "The DFT code for the forces and phonopy 4.13 for the interpolation, with our own scripts for the force constants and sums", "known_error": "In our tests of r²SCAN on magnetic insulators, mostly with a U, the highest optical frequency at Γ, without any longitudinal shift, was typically 1% from the measured one and at worst 35% (17 crystals), and the entropy, which lacks the spins' part, up to 22% too low (4)."}, "notes": ["The force constants are from frozen waves at 6 distinct wavevectors, on a superlattice that is at least 8 Å across.", "Its magnetic state has less symmetry than its space group, as has any distortion that comes with it, which can split modes, and where it makes two kinds of one named point, the softer is listed.", "The LO–TO splitting is from Born charges and ε∞ found by perturbation theory with PBEsol, on the crystal as relaxed in PBEsol, so the longitudinal modes and the highest frequency are less sure than the rest.", "The optical frequencies at Γ are without the shift of the longitudinal modes.", "On a superlattice under 10 Å across the displacements may be off by 5% or more, since it has few of the long waves on which they rest.", "The sums over the modes are given whether or not the crystal survives to each temperature, and leave out anharmonicity, thermal expansion and the spins' part.", "An instability between the calculated wavevectors could be missed, as could a weak one to a uniform strain.", "The Debye temperature is that of a Debye spectrum with the same mean frequency, and can lie far from the usual one, which rests on the sound waves.", "The dispersion's lines are in the reciprocal axes of the conventional cell, and run from Γ up to the wave that doubles the primitive cell. A point with * is interpolated, which is least sure for the lowest branches, and can make a real mode imaginary. At ζ = 0 the longitudinal modes have their shift for that direction. On a superlattice under 10 Å across, a low mode with * can be off by half or more, as one was in our test of HfVGe. The moments make some equivalent directions unlike. Each line is only one of those, and its indices don't say which.", "Wavevectors q are in the reciprocal axes of the conventional cell.", "The remaining notes are on the crystal's structure and ground state.", "The gap in r²SCAN+rVV10 is typically 20 to 30% too narrow, by our tests.", "r²SCAN+rVV10 can choose the wrong magnetic order, or give one to a crystal that really has none."], "values": {"has_imaginary_modes": false, "highest_frequency_cm-1": 284, "optical_frequencies_at_gamma_cm-1": [59, 59, 106, 171, 171, 207, 207, 230, 271], "highest_longitudinal_frequency_at_gamma_cm-1": 280, "frequencies_at_zone_boundary_cm-1": {"q = (0, 0, 3/2)": [39, 39, 46, 46, 75, 90, 172, 172, 206, 206, 275, 284], "q = (0, 1/2, 1)": [51, 61, 70, 82, 87, 141, 191, 201, 206, 214, 228, 270], "q = (1/2, 0, 1/2)": [52, 70, 73, 82, 83, 138, 192, 200, 209, 216, 232, 267]}, "dispersion_cm-1": {"(ζ, 0, 0)": {"ζ = 0": [0, 0, 0, 59, 59, 106, 171, 207, 207, 230, 271, 271], "ζ = 3/8*": [51, 64, 70, 79, 88, 131, 194, 196, 210, 217, 232, 270], "ζ = 3/4*": [45, 46, 68, 71, 89, 111, 184, 200, 210, 232, 243, 265], "ζ = 9/8*": [41, 45, 54, 60, 69, 95, 174, 202, 205, 213, 267, 274], "ζ = 3/2": [51, 61, 70, 82, 87, 141, 191, 201, 206, 214, 228, 270]}, "(ζ, ζ, 0)": {"ζ = 0": [0, 0, 0, 59, 59, 106, 171, 207, 207, 230, 271, 271], "ζ = 1/6*": [46, 56, 64, 80, 96, 111, 187, 197, 209, 232, 236, 268], "ζ = 1/4*": [56, 67, 67, 82, 102, 128, 196, 199, 208, 225, 235, 253], "ζ = 1/3*": [63, 64, 68, 78, 120, 121, 200, 202, 207, 234, 234, 234], "ζ = 1/2": [51, 61, 70, 82, 87, 141, 191, 201, 206, 214, 228, 270]}, "(0, 0, ζ)": {"ζ = 0": [0, 0, 0, 59, 59, 122, 171, 171, 207, 207, 271, 280], "ζ = 3/8*": [12, 12, 22, 58, 58, 119, 171, 171, 207, 207, 271, 281], "ζ = 3/4*": [23, 23, 43, 55, 55, 112, 171, 171, 207, 207, 273, 282], "ζ = 9/8*": [33, 33, 50, 50, 63, 100, 172, 172, 206, 206, 274, 284], "ζ = 3/2": [39, 39, 46, 46, 75, 90, 172, 172, 206, 206, 275, 284]}}, "density_of_states": {"bin_width_cm-1": 20, "percent_of_modes": [0, 1, 12, 16, 11, 4, 5, 0, 1, 12, 15, 11, 4, 7, 0]}, "mean_frequency_cm-1": 149, "mean_frequency_by_element_cm-1": {"Cs": 64, "Gd": 107, "S": 212}, "debye_temperature_of_the_mean_frequency_K": 285, "widest_gap_cm-1": 30, "branch_groups": [{"branches": 6, "range_cm-1": [0, 141], "kinetic_energy_percent": {"Cs": 50, "Gd": 44}}, {"branches": 6, "range_cm-1": [171, 284], "kinetic_energy_percent": {"S": 93}}], "zero_point_energy_meV_per_atom": 27.7, "vibrational_free_energy_meV_per_atom": {"50 K": 27, "100 K": 21, "200 K": -2, "298 K": -36, "600 K": -184, "1000 K": -440}, "vibrational_entropy_J_per_K_mol_atoms": {"50 K": 5.8, "100 K": 14.9, "200 K": 28.7, "298 K": 37.9, "600 K": 54.9, "1000 K": 67.5}, "isochoric_heat_capacity_J_per_K_mol_atoms": {"50 K": 9.4, "100 K": 17.0, "200 K": 22.3, "298 K": 23.7, "600 K": 24.6, "1000 K": 24.8}, "isochoric_specific_heat_at_298_K_J_per_g_K": 0.267, "mean_on_site_force_constant_N_per_m": {"Cs": 36, "Gd": 130, "S": 88}, "rms_displacement_along_one_axis_at_298_K_Å": {"Cs": 0.127, "Gd": 0.085, "S": 0.092}, "rms_displacement_along_one_axis_at_0_K_Å": {"Cs": 0.046, "Gd": 0.035, "S": 0.052}, "rms_displacement_by_axis_at_298_K_Å": {"Cs": {"c": 0.114, "perpendicular to c": 0.133}, "Gd": {"c": 0.095, "perpendicular to c": 0.08}, "S": {"c": 0.095, "perpendicular to c": 0.091}}}, "structure": {"cell": {"a": 4.106, "c": 24.085}, "sites": [["Cs", "3a", 0, 0, 0], ["Gd", "3b", 0, 0, 0.5], ["S", "6c", 0, 0, 0.2281]], "relaxed_in": "r²SCAN+rVV10", "starting_structure": "a measured one from the Crystallography Open Database"}, "ground_state": {"method": "r²SCAN+rVV10", "program": "dft", "energy_above_hull_meV_per_atom": 0, "magnetic_order": "antiferromagnetic"}, "notes_on_the_results": {"notes": ["The zone's boundary is listed only where a wave doubles the cell. The softest mode there has 78% of its kinetic energy on Gd and 22% on S, and moves the atoms mostly perpendicular to c. Gd moves furthest.", "The forces are those of its calculated antiferromagnetic order at 0 K."]}, "run_times": {"this_property": ["r²SCAN+rVV10 single point, 42 runs (spin-polarised): from 12 s (8 atoms, 120 k-points) to 60 s (16 atoms, 60 k-points) on 16 vCPUs, summing to 20 min.", "PBEsol single point, 2 runs (8 atoms, spin-polarised): 11 s (48 k-points) and 21 s (200 k-points) on 4 vCPUs (AMD EPYC).", "PBEsol relaxation (8 atoms, 48 k-points, spin-polarised, 5 steps): 15 s on 4 vCPUs (AMD EPYC).", "PBEsol single point with band energies, 2 runs (8 atoms, 200 k-points, spin-polarised): 10 s (bands at 32 k-points) and 11 s (bands at 88 k-points) on 16 vCPUs (AMD EPYC).", "PBEsol single point with band energies (8 atoms, 200 k-points, bands at 11 k-points, spin-polarised): 18 s on 4 vCPUs (AMD EPYC).", "PBEsol DFPT permittivity and Born charges with their ground state (8 atoms, 80 k-points, further k-points of its own for the field's response, spin-polarised): 36 s on 16 vCPUs (AMD EPYC).", "phonopy, phonon spectrum and thermal properties from given force constants (4 atoms): 3 s on 4 vCPUs (AMD EPYC).", "phonopy, phonon density of states from given force constants (4 atoms): 2 s on 4 vCPUs (AMD EPYC).", "phonopy, phonon dispersion from given force constants (4 atoms): 2 s on 4 vCPUs (AMD EPYC).", "Together these used 5.6 vCPU-hours."]}}